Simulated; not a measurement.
{"formula": "PbCrO4", "space_group": "P2_1/c", "property": "relaxed structure and ground state", "method": {"name": "revPBE", "program": "dft", "in_general": "The crystal is relaxed with density functional theory in a plane-wave PAW code, using revPBE, a GGA functional, with spin. DFT starts from a learned potential's guess (PET-MAD or PET-OMat) where that lies near the starting structure, and from the starting structure too where the guess goes far. A few collinear magnetic orders are tried wherever a moment survives, and the relaxation keeps the starting symmetry unless such an order lowers it. All this is at 0 K, for perfectly ordered crystals, without zero-point energy, spin–orbit coupling, a Hubbard U or long-range dispersion forces.", "caveats": ["Spin–orbit coupling, which is left out, may narrow this gap. In our tests on 186 insulators with lead, pooled over methods from PBE and r²SCAN to hybrids and G₀W₀, it took 0.3 eV off the gap in the median, and up to 1.4."]}, "structure": {"cell": {"a": 7.065, "b": 8.29, "c": 8.802, "beta": 126.76}, "sites": [["Pb", "4e", 0.1915, 0.1037, 0.2779], ["Cr", "4e", 0.3147, 0.6788, 0.1988], ["O", "4e", 0.1588, 0.6486, 0.6142], ["O", "4e", 0.1779, 0.5533, 0.2489], ["O", "4e", 0.342, 0.5961, 0.038], ["O", "4e", 0.4146, 0.216, 0.1139]], "relaxed_in": "revPBE", "starting_structure": "a measured one from the Crystallography Open Database", "before_relaxation": {"space_group": "P2_1/c", "cell": {"a": 6.799, "b": 7.438, "c": 8.727, "beta": 127.11}, "sites": [["Pb", "4e", 0.1756, 0.1455, 0.2787], ["Cr", "4e", 0.3192, 0.6636, 0.2011], ["O", "4e", 0.1355, 0.6575, 0.6245], ["O", "4e", 0.1964, 0.5042, 0.2538], ["O", "4e", 0.3437, 0.5999, 0.0295], ["O", "4e", 0.396, 0.2141, 0.1141]]}}, "values": {"volume_Å3_per_atom": 17.21, "density_g_per_cm3": 5.2, "formation_energy_eV_per_atom": -1.592, "band_gap_eV": 2.05, "least_direct_gap_eV": 2.14, "magnetic_order": "none"}, "measured": ["Measured at an unlisted temperature: a = 6.799 Å, b = 7.438 Å, c = 8.727 Å and β = 127.11° (Effenberger and Pertlik, Zeitschrift für Kristallographie, 1986; COD 9015975). The relaxed volume is 17.4% larger. In the measured cell, the relaxed fractional coordinates put the farthest atom 0.38 Å from its measured place."], "notes_on_the_results": {"notes": ["Relaxed PbCrO₄: space group P2_1/c, 24 atoms in the primitive cell, 17.21 Å³ per atom, 5.20 g/cm³", "Neighbours: Pb has 7 O at 2.47 to 2.86 Å. Cr has 4 O (1 at 1.64, 1 at 1.65 and 2 at 1.68 Å) [CrO₄ tetrahedron]. O1 has 1 Cr at 1.68 Å and 2 Pb at 2.47 and 2.82 Å. O2 has 1 Cr at 1.65 Å and 1 Pb at 2.51 Å (Cr–O–Pb 128°). O3 has 1 Cr at 1.68 Å and 2 Pb at 2.49 and 2.66 Å. O4 has 1 Cr at 1.64 Å and 2 Pb at 2.81 and 2.86 Å. The shortest Pb–Cr distance is 3.43 Å.", "DFT ends in this structure from a learned potential's guess, which lay near the starting structure.", "Formation energy: −1.592 eV per atom, from fcc Pb (space group Fm-3m), antiferromagnetic bcc Cr (space group Im-3m) and O₂ molecules.", "Magnetism: no moments. No lower state came from starting with parallel or opposed spins.", "Band gap (revPBE): 2.05 eV, indirect, from a point near k = (0.51, 0, −0.37) to the zone-boundary point k = (0.5, 0, 0). The least direct gap is 2.14 eV, at a point near k = (0.52, 0, −0.18). Spin–orbit coupling, which is left out, may narrow this gap. In our tests on 186 insulators with lead, pooled over methods from PBE and r²SCAN to hybrids and G₀W₀, it took 0.3 eV off the gap in the median, and up to 1.4. Here k is in the reciprocal axes of the conventional cell."]}, "run_times": {"this_calculation": ["The learned potential PET-OMat, first guess at the structure, which DFT may not use (24 atoms): 9 s on 4 vCPUs (AMD EPYC).", "revPBE single point, 2 runs (24 atoms): 5 s (16 k-points, light settings) and 77 s (36 k-points, spin-polarised) on 4 vCPUs.", "revPBE single point, 6 runs (spin-polarised, light settings): from 10 s to 30 s (both of those: 24 atoms, 60 k-points) on 16 vCPUs (AMD EPYC), summing to 2.1 min.", "revPBE relaxation, 3 runs (24 atoms): from 8 s (24 k-points, 2 steps) to 56 s (36 k-points, 25 steps) on 16 vCPUs, summing to 73 s.", "revPBE single point with band energies, 2 runs (24 atoms, 24 k-points): 8 s (bands at 33 k-points) and 12 s (bands at 82 k-points) on 16 vCPUs (AMD EPYC).", "revPBE single point with band energies (24 atoms, 24 k-points, bands at 29 k-points): 38 s on 4 vCPUs (Intel Xeon).", "Together these used 67 vCPU-minutes."]}}